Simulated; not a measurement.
{"formula": "C10H6Br4Cl2CuN2", "space_group": "C2/c", "property": "magnetic ground state among collinear orders", "method": {"name": "r²SCAN+rVV10", "program": "dft", "known_error": "On insulators without a U in our tests, it told rightly whether a magnet has a net moment or is an antiferromagnet in 124 of 135, missed measured ordered moments by 0.4 μB on average, and gave an order to 9 of 22 that really have none. Its competing phases and elements may have used any of our builds. Put on one zero, their energies agreed within 0.13 meV per atom in nine of ten, but about one magnetic run in fifty ended in another state."}, "notes": ["The moments are spins alone, and a site's is that within a sphere whose radius is about 0.4 of its atom's shortest bond.", "r²SCAN binds monovalent Cu in halides too weakly against divalent Cu and the metal, by 0.3 to 0.5 eV for each Cu atom in our tests against measurement. So it makes the real CuCl, CuBr and CuI unstable, and halides with less Cu too stable.", "Without a U, the gap in r²SCAN+rVV10 of a compound with moments on an open d shell can be several times too narrow."], "caution": "Some of these results are doubtful; see the notes after them.", "values": {"magnetic_order": "antiferromagnetic", "kind_of_order_is_decided_in_this_method": true, "net_moment_μB_per_formula_unit": 0.0, "site_moments_μB": {"Cu": [0.59, -0.59], "N": [0.05, -0.05], "Cl": [0.08, -0.08]}, "list_of_orders": [{"order": "spins opposed in half of the Cu–Cu pairs at 7.56 Å and half at 8.27 Å", "energy_meV_per_magnetic_atom": -1.1}, {"order": "spins opposed in half of the Cu–Cu pairs at 7.56 Å and all at 8.27 Å", "energy_meV_per_magnetic_atom": -1.1}, {"order": "the ground state's order (spins opposed in half of the Cu–Cu pairs at 7.56 Å and none at 8.27 Å)", "energy_meV_per_magnetic_atom": -1.1}, {"order": "spins opposed in all of the Cu–Cu pairs at 7.56 Å and all at 8.27 Å", "energy_meV_per_magnetic_atom": -0.2}, {"order": "parallel spins", "energy_meV_per_magnetic_atom": 0}]}, "structure": {"cell": {"a": 8.038, "b": 12.817, "c": 14.549, "beta": 91.77}, "sites": [["Cu", "4e", 0, 0.2101, 0.25], ["C", "8f", 0.0005, 0.2505, 0.5755], ["C", "8f", 0.0566, 0.3164, 0.0753], ["C", "8f", 0.0652, 0.3283, 0.9808], ["C", "8f", 0.0746, 0.1654, 0.5344], ["C", "8f", 0.0826, 0.1599, 0.4398], ["N", "8f", 0.0158, 0.2347, 0.3855], ["H", "8f", 0.0067, 0.257, 0.8507], ["H", "8f", 0.1241, 0.3961, 0.9519], ["H", "8f", 0.1422, 0.0959, 0.4052], ["Br", "8f", 0.1481, 0.4202, 0.1532], ["Br", "8f", 0.1595, 0.0553, 0.6081], ["Cl", "8f", 0.2407, 0.354, 0.7583]], "relaxed_in": "r²SCAN+rVV10", "starting_structure": "a measured one from the Crystallography Open Database"}, "ground_state": {"method": "r²SCAN+rVV10", "program": "dft", "energy_above_hull_meV_per_atom": 271}, "notes_on_the_results": {"notes": ["By their coarse meshes of k-points, the list's energies can be several meV off.", "Spins are opposed in half of the Cu–Cu pairs at 7.56 Å and in all at 8.04 Å. The spins form alternating (1 1 −1) layers, 6.2 Å apart. With its spins parallel, the net moment is 1.00 μB per formula unit, which counts the spin outside the spheres too. The spins lie 7.6 Å or more apart and hardly couple, so they would be paramagnetic at all but the lowest temperatures.", "This is the lowest state found from ten collinear starts. The list's distances and energies, per Cu, are from rougher runs with fewer k-points, on the structure relaxed from parallel spins. With the full k-points, and relaxed only where that promised a gain, this state lies 1.1 meV per Cu below parallel spins. Relaxing this order promised next to no gain, so its structure is the one to which the parallel start relaxed. The list leaves out further states, from −0.2 up."]}}